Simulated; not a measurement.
{"formula": "C10H12La2O16", "space_group": "P2_1/c", "property": "effective masses", "method": {"name": "r²SCAN+rVV10 without spin–orbit coupling or phonons, as the bare bands' conductivity masses, averaged over each edge's carriers at 300 K", "program": "The DFT code and BoltzTraP2 26.3.1"}, "notes": ["A carrier's mass is the harmonic mean over directions.", "The distance to the next band is the least at one k-point, among the states within 0.1 eV of the edge.", "A density-of-states mass gives the effective density of states at 300 K, and can lie under the conductivity mass where a band isn't parabolic.", "Values are capped at 50 mₑ. A heavier mass is only rough, and the interpolation's noise can make it far too light.", "Coordinates of k are in the reciprocal axes of the conventional cell.", "The remaining notes are on the crystal's structure and ground state.", "The gap in r²SCAN+rVV10 is typically 20 to 30% too narrow, by our tests."], "caution": "Some of these results are doubtful; see the notes after them.", "structure": {"cell": {"a": 6.924, "b": 17.333, "c": 6.827, "beta": 104.97}, "sites": [["La", "4e", 0.2351, 0.0817, 0.4212], ["H", "4e", -0.0012, 0.1904, 0.8073], ["H", "4e", 0.0622, 0.6998, 0.4581], ["H", "4e", 0.2951, 0.7168, 0.0109], ["H", "4e", 0.3613, 0.0982, 0.9194], ["H", "4e", 0.332, 0.6794, 0.2581], ["H", "4e", 0.4795, 0.5499, 0.6558], ["C", "4e", 0.0237, 0.2258, 0.9455], ["C", "4e", 0.0963, 0.5221, 0.4962], ["C", "4e", 0.2449, 0.2232, 0.0528], ["C", "4e", 0.2342, 0.5966, 0.0219], ["C", "4e", 0.2334, 0.6772, 0.1048], ["O", "4e", 0.0328, 0.6964, 0.1002], ["O", "4e", 0.0703, 0.5649, 0.9361], ["O", "4e", 0.083, 0.5703, 0.3577], ["O", "4e", 0.2519, 0.506, 0.6318], ["O", "4e", 0.309, 0.1588, 0.1301], ["O", "4e", 0.3471, 0.2173, 0.555], ["O", "4e", 0.3862, 0.0731, 0.8007], ["O", "4e", 0.3986, 0.5628, 0.0399]], "relaxed_in": "r²SCAN+rVV10", "starting_structure": "a measured one from the Crystallography Open Database"}, "values": {"electron_mass_mₑ": 21, "electron_masses_by_direction_mₑ": {"at 7° from c": 10, "along b": 36, "at 7° from the normal to the bc plane": "over 50"}, "electron_density_of_states_mass_mₑ": 13, "effective_density_of_conduction_states_at_300_K_per_cm3": 1.2e+21, "conduction_bottom_at": "Γ", "distance_to_the_next_conduction_band_eV": 0.0, "hole_mass_mₑ": 9.3, "hole_masses_by_direction_mₑ": {"at 5° from the normal to the bc plane": 4.2, "along b": 17, "at 5° from c": 37}, "hole_density_of_states_mass_mₑ": 11, "effective_density_of_valence_states_at_300_K_per_cm3": 9e+20, "valence_top_at": "zone-boundary point k = (0.5, 0, 0)", "distance_to_the_next_valence_band_eV": 0.0}, "ground_state": {"method": "r²SCAN+rVV10", "program": "dft", "energy_above_hull_meV_per_atom": 126, "magnetic_order": "none"}, "notes_on_the_results": {"notes": ["The conduction band comes within 0.02 eV of its bottom at the zone-boundary point k = (0.5, 0, 0) too.", "Electrons, whose edge lies at Γ: 10.4 mₑ at 7° from c, 35.5 along b and 55 at 7° from the normal to the bc plane, with a harmonic mean of 21.0. Their band comes within 0.02 eV of that edge at the zone-boundary point k = (0.5, 0, 0), where the gap counts as direct. Their density-of-states mass, with all bands and valleys, is 13.3 mₑ. At the edge's own wavevector, the next band lies 0.03 eV higher. Among the states within 0.1 eV of the edge, that vertical distance falls to zero."], "on_the_method": {"known_error": "We have no test on bands as narrow as its electrons' and holes', whose masses depend strongly on the functional, and whose real carriers often hop as small polarons."}}, "run_times": {"this_property": ["r²SCAN+rVV10 single point with band energies, 6 runs (80 atoms, 12 k-points): from 8 s (bands at 1 k-point) to 1.8 min (bands at 320 k-points) on 16 vCPUs (AMD EPYC), summing to 6.9 min.", "BoltzTraP2, band interpolation and Boltzmann transport (80 atoms, 10 bands, 356 irreducible k-points): 4 s on 4 vCPUs (Intel Xeon).", "Together these used 1.8 vCPU-hours."]}}